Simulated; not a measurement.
{"material": "amorphous SiO₂/largely crystalline HfO₂ with an oxide layer of 75% Pa and 25% Eu", "family": "dipole layers between amorphous silica and largely crystalline hafnia", "design": {"dopant": "Pa", "codopant": "Eu", "share": 25}, "added_cations_1e14_per_cm2": {"Eu": 1.81, "Pa": 5.44}, "method": "Learned potentials made this structure. NEP89 quenched the two films, and PET-MAD relaxed them, and then, with every mass set to 25 u, melted the middle of the stack at 5000 K, held it at 3200 K for 4.5 ps, cooled it to 1400 K in 9 ps and then to 100 K, and relaxed it. r²SCAN in VASP at 420 eV (PAW, Γ point, dipole correction) then relaxed it for up to 12 steps, towards 0.12 eV/Å. Atoms tagged 0 stayed where the potentials put them, and those tagged 2 moved as one body. A threshold shift is the vacuum step of a blank, which is the same stack with a layer of HfO₂, less this stack's. The learned potential is poor for open 4f shells, so it melted Y in place of Eu, and only the DFT relaxation tells the two apart. There Eu is trivalent, with its 4f electrons held in the core, so their levels are left out of the gap. Our DFT code has no PAW file of Eu, Gd or Yb with 4f in the core, so VASP calculated these cells. The undoped ones are our DFT code's.", "check_against_measurements": "This method missed its check: for six elements, differences between mean shifts were 0.32 V off, where 0.25 was allowed and predicting no change gives 0.44. That supports a large change's direction, and not its size. The other quantities are unchecked. No measured shift was compared for Eu. No measured shift was compared for Pa.", "limits": "There is no silicon channel, gate metal or fixed charge, and the layer was put at the interface by hand. The potentials have no explicit long-range electrostatics. PET-MAD's energies favour large dipoles more than r²SCAN's do, so it probably exaggerates differences between layers. The slab's free faces can set its gap. The melt's height is fixed by an assumed volume for each oxide, which the added thickness mostly repeats.", "note": "This is one small glass. Its step scatters from glass to glass by 0.6 to 1.2 V, depending on the layer, so only the mean of many is a prediction. A state's shares are of its weight inside VASP's PAW spheres, and another division would give other shares.", "zero_of_the_shifts": "The blank only adds HfO₂ to HfO₂, which should shift nothing, yet its vacuum step lies 0.26 ± 0.05 V from that of the stack with no layer, for an unknown cause. So the zero of these shifts is unsure by about that much, and those from the blank were mostly more negative than the measured ones.", "threshold_shift_of_all_cells_V": {"mean": -0.34, "standard_error": 0.055, "cells": 128, "mean_from_the_stack_with_no_layer": -0.075}, "r2SCAN": {"vacuum_step_hafnia_less_silica_eV": -1.583, "slab_gap_eV": 3.025, "highest_filled_state_shares": {"O": 0.85, "Si": 0.0, "Hf": 0.03, "Pa": 0.12, "Eu": 0.0}, "lowest_empty_state_shares": {"O": 0.03, "Si": 0.0, "Hf": 0.01, "Pa": 0.96, "Eu": 0.0}, "threshold_shift_V": 0.168, "largest_force_left_eV_per_angstrom": 0.077, "dopants": {"Eu": {"effective_coordination_number": 6.44, "oxygen_bond_angstrom": 2.394, "share_of_its_oxygens_on_Si": 0.5, "share_of_its_oxygens_on_Hf": 0.43}, "Pa": {"effective_coordination_number": 6.09, "oxygen_bond_angstrom": 2.213, "share_of_its_oxygens_on_Si": 0.31, "share_of_its_oxygens_on_Hf": 0.48}}, "Si_O_Si_bridges": 41, "oxygens_on_one_Si": 14, "O_O_bonds": 0}, "structure_from_the_learned_potentials": {"cell_angstrom": [10.5, 10.5, 30.0], "elements": "O O O O O Si Si O Si Si Si O Si Si O O O Si O Si Si O O Si Si Si O O O O O Si O O O O O O O O Si O O O Si O O O O O O O O Si O O O Si Si O Si Si Si O Si O Si O O O O O Hf O O O Hf O Hf O O O O O O O Hf O O O Hf Hf O O O O Hf O O O O O O Hf Hf O Hf O Hf O O Hf O O Hf Hf O O Hf O Hf O Hf O Hf O Hf O O Hf O Hf O O Hf O O O O O O O Hf Hf Pa O O Pa O O Pa O Pa O Pa O O O O O O Pa O O O O Eu O Eu O", "tags": "10101100000011110010110100110001001100111010000101011100101101001011011021122222121211221221222121211111111222211122211221121112221212122121121111111111111111111111111111", "positions_angstrom": [[9.713, 7.54, 10.611], [6.463, 9.793, 5.454], [8.327, 6.096, 12.376], [7.145, 3.904, 5.835], [6.968, 3.856, 12.226], [9.317, 0.843, 9.207], [5.062, 9.721, 6.292], [4.737, 3.018, 6.378], [2.286, 0.317, 6.371], [1.471, 7.931, 7.64], [6.609, 5.971, 8.727], [3.157, 4.156, 8.108], [2.017, 5.42, 12.099], [9.587, 6.12, 11.333], [1.272, 8.245, 9.261], [5.59, 6.116, 12.585], [5.326, 6.929, 8.352], [5.747, 4.28, 6.569], [8.872, 7.998, 18.781], [3.699, 2.698, 7.568], [0.282, 8.786, 10.462], [1.948, 0.802, 14.461], [3.79, 0.089, 5.736], [4.993, 3.688, 15.838], [8.681, 3.822, 6.403], [6.807, 9.943, 8.721], [6.035, 0.35, 12.361], [4.712, 8.582, 12.07], [4.597, 8.189, 6.182], [6.177, 4.528, 8.12], [0.676, 4.201, 8.746], [3.931, 1.842, 10.314], [8.748, 3.639, 8.022], [8.982, 10.395, 5.515], [0.408, 5.899, 12.282], [6.778, 5.839, 10.31], [1.889, 9.407, 7.083], [8.011, 6.479, 8.006], [9.715, 2.239, 9.951], [7.69, 0.76, 9.137], [2.145, 3.992, 9.395], [4.516, 2.015, 8.786], [3.152, 9.109, 17.731], [9.978, 0.842, 7.731], [9.97, 1.032, 6.115], [5.452, 10.163, 7.831], [8.366, 7.775, 5.692], [2.437, 2.539, 10.115], [2.732, 6.909, 7.388], [0.882, 9.193, 11.919], [0.962, 0.732, 5.507], [6.862, 5.966, 20.672], [4.043, 0.24, 10.641], [8.54, 0.586, 15.64], [9.45, 2.54, 5.756], [2.49, 1.681, 7.245], [2.947, 6.705, 12.345], [7.912, 9.303, 6.033], [4.405, 7.197, 12.832], [6.295, 9.323, 10.128], [9.066, 6.73, 6.747], [6.873, 5.434, 11.889], [4.341, 6.862, 7.043], [4.889, 5.607, 6.138], [5.272, 9.874, 11.3], [9.337, 5.275, 6.065], [9.731, 3.719, 9.288], [10.178, 8.041, 14.389], [0.046, 7.358, 7.077], [2.281, 5.11, 10.531], [9.352, 4.844, 10.377], [7.828, 9.237, 7.667], [9.526, 9.411, 23.006], [7.37, 1.425, 14.775], [6.235, 7.692, 18.981], [0.138, 0.661, 22.727], [6.857, 7.66, 24.097], [5.706, 2.41, 24.536], [4.266, 2.409, 23.017], [2.898, 9.402, 24.479], [1.048, 7.572, 18.731], [0.453, 5.911, 24.542], [9.379, 5.87, 20.641], [5.706, 5.914, 24.536], [6.402, 1.012, 19.177], [1.578, 2.361, 16.817], [6.858, 4.161, 24.102], [2.896, 5.905, 24.49], [6.778, 5.573, 17.623], [0.139, 4.159, 22.73], [9.523, 2.411, 23.009], [10.466, 9.344, 19.123], [2.86, 0.659, 22.531], [5.386, 4.159, 22.721], [2.897, 2.401, 24.495], [5.679, 3.036, 17.162], [9.524, 5.911, 23.005], [1.6, 6.021, 15.633], [0.454, 2.408, 24.546], [9.387, 0.638, 19.062], [5.366, 8.059, 16.651], [1.451, 9.408, 20.484], [3.834, 4.168, 18.963], [0.098, 2.186, 18.218], [8.093, 4.225, 20.397], [1.019, 4.165, 18.689], [0.774, 9.71, 13.886], [5.387, 7.657, 22.711], [4.269, 5.907, 23.016], [2.863, 7.647, 22.531], [8.145, 2.414, 24.474], [7.726, 7.802, 20.467], [9.565, 6.205, 17.057], [9.088, 1.784, 16.697], [1.606, 7.656, 24.116], [1.604, 4.156, 24.122], [8.114, 4.161, 22.517], [3.589, 0.971, 18.744], [5.359, 5.706, 19.303], [8.113, 0.665, 22.517], [6.854, 0.661, 24.1], [4.106, 6.046, 20.919], [2.38, 4.0, 20.296], [8.145, 9.411, 24.467], [2.649, 7.52, 20.226], [1.322, 2.129, 20.082], [2.598, 0.595, 20.464], [2.861, 4.148, 22.538], [0.455, 9.408, 24.543], [4.27, 9.407, 23.008], [4.126, 2.588, 14.967], [1.606, 0.657, 24.118], [9.014, 3.842, 18.588], [0.142, 7.661, 22.722], [5.006, 2.466, 18.991], [5.706, 9.411, 24.53], [8.146, 5.914, 24.469], [6.29, 3.987, 14.903], [8.116, 7.658, 22.515], [3.98, 9.362, 20.552], [6.738, 9.488, 20.655], [5.384, 0.661, 22.715], [7.977, 0.583, 20.435], [10.48, 5.852, 18.886], [3.35, 7.22, 16.3], [9.919, 10.076, 9.981], [3.714, 6.834, 18.561], [9.991, 6.129, 14.785], [4.235, 7.384, 14.42], [8.014, 9.696, 16.399], [5.108, 9.615, 18.455], [0.966, 0.164, 17.914], [2.646, 0.401, 16.387], [1.542, 5.837, 20.52], [7.508, 7.495, 16.908], [4.657, 2.562, 11.583], [2.048, 8.942, 15.367], [9.741, 0.193, 14.611], [8.861, 2.427, 20.951], [6.266, 3.76, 19.817], [9.287, 9.38, 20.903], [5.97, 2.271, 13.301], [9.879, 4.166, 15.173], [3.939, 4.885, 16.106], [4.847, 0.214, 16.707], [3.902, 2.347, 20.892], [7.961, 3.813, 16.545], [7.834, 6.513, 15.143], [2.073, 3.807, 15.205], [2.185, 4.252, 13.147]]}, "structure_after_r2SCAN": {"cell_angstrom": [10.5, 10.5, 30.0], "elements": "O O O O O Si Si O Si Si Si O Si Si O O O Si O Si Si O O Si Si Si O O O O O Si O O O O O O O O Si O O O Si O O O O O O O O Si O O O Si Si O Si Si Si O Si O Si O O O O O Hf O O O Hf O Hf O O O O O O O Hf O O O Hf Hf O O O O Hf O O O O O O Hf Hf O Hf O Hf O O Hf O O Hf Hf O O Hf O Hf O Hf O Hf O Hf O O Hf O Hf O O Hf O O O O O O O Hf Hf Pa O O Pa O O Pa O Pa O Pa O O O O O O Pa O O O O Eu O Eu O", "tags": "10101100000011110010110100110001001100111010000101011100101101001011011021122222121211221221222121211111111222211122211221121112221212122121121111111111111111111111111111", "positions_angstrom": [[9.677, 7.57, 10.533], [6.463, 9.793, 5.454], [8.369, 6.127, 12.335], [7.145, 3.904, 5.835], [6.993, 3.886, 12.153], [9.308, 0.855, 9.202], [5.062, 9.721, 6.292], [4.737, 3.018, 6.378], [2.286, 0.317, 6.371], [1.471, 7.931, 7.64], [6.609, 5.971, 8.727], [3.157, 4.156, 8.108], [2.05, 5.495, 11.972], [9.599, 6.152, 11.251], [1.284, 8.253, 9.256], [5.619, 6.154, 12.538], [5.326, 6.929, 8.352], [5.747, 4.28, 6.569], [8.799, 7.958, 18.506], [3.699, 2.698, 7.568], [0.271, 8.798, 10.42], [1.836, 0.876, 14.378], [3.79, 0.089, 5.736], [4.896, 3.751, 15.654], [8.681, 3.822, 6.403], [6.807, 9.943, 8.721], [6.059, 0.407, 12.297], [4.751, 8.638, 12.082], [4.597, 8.189, 6.182], [6.177, 4.528, 8.12], [0.676, 4.201, 8.746], [3.91, 1.854, 10.296], [8.748, 3.639, 8.022], [8.982, 10.395, 5.515], [0.448, 5.984, 12.179], [6.812, 5.874, 10.298], [1.889, 9.407, 7.083], [8.011, 6.479, 8.006], [9.714, 2.243, 9.957], [7.679, 0.769, 9.144], [2.145, 4.004, 9.372], [4.516, 2.015, 8.786], [3.133, 9.105, 17.589], [9.978, 0.842, 7.731], [9.97, 1.032, 6.115], [5.452, 10.163, 7.831], [8.366, 7.775, 5.692], [2.423, 2.56, 10.114], [2.732, 6.909, 7.388], [0.878, 9.178, 11.879], [0.962, 0.732, 5.507], [6.727, 5.964, 20.434], [4.027, 0.254, 10.634], [8.49, 0.634, 15.508], [9.45, 2.54, 5.756], [2.49, 1.681, 7.245], [2.985, 6.774, 12.223], [7.912, 9.303, 6.033], [4.43, 7.227, 12.766], [6.296, 9.32, 10.12], [9.066, 6.73, 6.747], [6.906, 5.469, 11.863], [4.341, 6.862, 7.043], [4.889, 5.607, 6.138], [5.283, 9.906, 11.27], [9.337, 5.275, 6.065], [9.735, 3.712, 9.279], [10.144, 8.126, 14.39], [0.046, 7.358, 7.077], [2.313, 5.202, 10.412], [9.352, 4.848, 10.354], [7.828, 9.237, 7.667], [9.344, 9.412, 22.72], [7.344, 1.552, 14.695], [6.186, 7.657, 18.726], [-0.044, 0.662, 22.44], [6.675, 7.661, 23.811], [5.524, 2.412, 24.25], [4.084, 2.41, 22.73], [2.716, 9.403, 24.192], [0.951, 7.573, 18.462], [0.272, 5.912, 24.256], [9.224, 5.904, 20.39], [5.524, 5.915, 24.25], [6.294, 1.052, 18.961], [1.59, 2.329, 16.737], [6.676, 4.162, 23.816], [2.714, 5.906, 24.204], [6.668, 5.573, 17.407], [-0.043, 4.16, 22.443], [9.341, 2.412, 22.723], [10.361, 9.329, 18.886], [2.679, 0.66, 22.245], [5.204, 4.16, 22.434], [2.715, 2.402, 24.209], [5.571, 3.089, 16.968], [9.342, 5.912, 22.719], [1.517, 6.062, 15.45], [0.272, 2.409, 24.26], [9.318, 0.63, 18.834], [5.33, 8.098, 16.509], [1.313, 9.39, 20.258], [3.731, 4.18, 18.711], [0.044, 2.204, 18.052], [7.96, 4.238, 20.145], [0.948, 4.19, 18.436], [0.718, 9.759, 13.801], [5.206, 7.658, 22.425], [4.087, 5.908, 22.73], [2.682, 7.648, 22.244], [7.963, 2.416, 24.188], [7.636, 7.769, 20.184], [9.447, 6.117, 16.829], [9.11, 1.82, 16.524], [1.424, 7.657, 23.829], [1.422, 4.157, 23.836], [7.932, 4.162, 22.231], [3.53, 0.942, 18.561], [5.259, 5.7, 19.062], [7.932, 0.666, 22.231], [6.673, 0.662, 23.813], [3.937, 6.003, 20.653], [2.293, 4.04, 20.053], [7.963, 9.412, 24.181], [2.507, 7.52, 19.98], [1.209, 2.171, 19.884], [2.428, 0.598, 20.198], [2.679, 4.15, 22.252], [0.273, 9.41, 24.257], [4.089, 9.408, 22.722], [4.1, 2.598, 14.782], [1.424, 0.658, 23.831], [8.965, 3.881, 18.399], [-0.04, 7.662, 22.435], [4.892, 2.489, 18.761], [5.524, 9.412, 24.243], [7.964, 5.916, 24.183], [6.175, 4.059, 14.697], [7.934, 7.66, 22.228], [3.844, 9.369, 20.369], [6.62, 9.482, 20.264], [5.202, 0.662, 22.428], [7.877, 0.597, 20.159], [10.369, 5.838, 18.661], [3.243, 7.253, 16.157], [9.912, 10.089, 9.968], [3.642, 6.852, 18.354], [9.968, 6.173, 14.592], [4.229, 7.37, 14.347], [7.933, 9.768, 16.262], [5.069, 9.613, 18.36], [0.968, 0.176, 17.816], [2.65, 0.431, 16.275], [1.393, 5.858, 20.253], [7.404, 7.488, 16.676], [4.652, 2.609, 11.53], [2.059, 8.992, 15.227], [9.638, 0.231, 14.428], [8.722, 2.428, 20.676], [6.145, 3.773, 19.578], [9.138, 9.361, 20.628], [5.958, 2.321, 13.201], [9.952, 4.173, 14.903], [3.841, 4.943, 15.919], [4.774, 0.253, 16.568], [3.757, 2.368, 20.626], [7.955, 3.905, 16.273], [7.792, 6.398, 14.979], [1.92, 3.76, 15.02], [2.224, 4.282, 12.953]]}, "run_times": ["melt and quench of 2 cells with the learned potential PET-MAD, 64 runs (170 atoms): 2,748 to 5,863 s each on 4 vCPUs (AMD EPYC, Intel Xeon).", "r²SCAN relaxation in VASP, 128 runs (170 atoms): 1,240 to 6,112 s each on 16 vCPUs (AMD EPYC, Intel Xeon).", "HSE06 single point in VASP, 4 runs (170 atoms): 1,778 to 3,280 s each on 16 vCPUs (AMD EPYC)."]}